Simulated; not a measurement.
{"formula": "PuCl3", "space_group": "P6_3/m", "property": "relaxed structure and formation energy", "method": {"name": "r²SCAN", "program": "dft", "known_error": "On compounds of Pa to Cm in our tests, with or without rVV10, it missed over 50 measured formation enthalpies by 0.07 to 0.08 eV per atom and 147 volumes by 2.2% on average."}, "notes": ["A learned potential took the relaxation's first steps, and DFT finished it. No distortion of lower symmetry was looked for, except any that an order of spins or orbitals brings, so the crystal may be unstable against one.", "The values with spin–orbit coupling rest on a further run, with no atom moved and the spins started along c. All the others leave it out. With Pa to Cm we haven't tested the coupling's effect on the formation energy against measurement, and it can differ much between functionals and between programs.", "The hull is built from a list of measured and predicted phases of these elements, in the same method. Most of those were relaxed by a learned potential and then loosely by DFT, which in a few left the potential's cell as it was.", "In our tests the cohesive energies of Th to Cm missed by up to 1 eV per atom.", "The density takes Pu's mass number as 244.", "A partly filled 5f shell has several states in r²SCAN, and a calculation can end in one that is up to 0.1 eV per atom above the lowest, with another gap and another ranking of the magnetic orders.", "The moments on plutonium are the spins alone, without the orbital moment, which opposes the spin and is usually as large or larger. The real moments on plutonium, and their order, may be quite different, or they may vanish. With five 5f electrons plutonium's real moment is about 1 μB at most, and with six it is zero, so a larger spin here doesn't mean a larger real moment.", "Plutonium has no stable isotope, so this crystal is radioactive.", "With spin–orbit coupling a gap in r²SCAN is usually too narrow, so it needn't be nearer the real one than the gap without.", "r²SCAN can choose the wrong magnetic order, or give one to a crystal that really has none."], "caution": "Some of these results are doubtful; see the notes after them.", "values": {"formation_energy_eV_per_atom": -2.462, "energy_above_hull_meV_per_atom": 0, "cohesive_energy_eV_per_atom": 4.24, "band_gap_eV": 0.74, "gap_is_direct": false, "least_direct_gap_eV": 0.81, "density_g_per_cm3": 5.71, "volume_Å3_per_atom": 25.48, "magnetic_order": "ferromagnetic", "kind_of_order_is_decided_in_this_method": false, "net_moment_μB_per_formula_unit": 5.0, "formation_energy_with_spin_orbit_eV_per_atom": -2.43, "band_gap_with_spin_orbit_eV": 0.6, "dimensions_of_bonding": 3, "is_polar": false, "nearest_neighbours_Å": {"Pu–Cl": 2.9}, "neighbours": {"Pu": "9 Cl (6 at 2.90 and 3 at 2.92 Å) [PuCl₉ tricapped trigonal prism]", "Cl": "3 Pu (2 at 2.90 and 1 at 2.92 Å)"}, "lowest_mixture_of_other_formulas": [{"formula": "Pu2Cl5", "space_group": "C2/c", "share_of_atoms": 0.583, "formation_energy_eV_per_atom": -2.467, "structure_is_from": "OQMD"}, {"formula": "PuCl4", "space_group": "C2/c", "share_of_atoms": 0.417, "formation_energy_eV_per_atom": -2.087, "structure_is_by_analogy": true}], "energy_above_that_mixture_meV_per_atom": -154}, "measured": ["Measured at an unlisted temperature: a = 7.380 Å and c = 4.238 Å (Nat. Nucl. Energy Ser. Div. Iv. Sec. B 14, 1473, 1949; COD 1536863). The relaxed volume is 2.0% larger. In the measured cell, the relaxed fractional coordinates put every atom within 0.10 Å of its measured place.", "The measured magnetic order is antiferromagnetic, down to 2.7 K, by magnetic susceptibility (Jones et al., The Journal of Chemical Physics, 1974).", "The measured melting point is 1040 K (quoted by Karlsson et al., INL/RPT-22-69181, 2022).", "A real order can be non-collinear, or repeat over a longer distance than any of the few arrangements that are calculated.", "Measured: density 5.7 g/cm³ (hexagonal, 293 K).", "Measured: density 5.7 g/cm³ (298 K, X-ray).", "Measured: formation enthalpy -229.8 kcal/mol (298 K).", "Measured: volume 24.99 Å³/atom (diffraction)."], "structure": {"cell": {"a": 7.412, "c": 4.284}, "sites": [["Pu", "2c", "1/3", "2/3", 0.25], ["Cl", "6h", 0.3895, 0.0853, 0.25]], "relaxed_in": "r²SCAN", "before_relaxation": {"source": "a measured one from the Crystallography Open Database", "space_group": "P6_3/m", "cell": {"a": 7.38, "c": 4.238}, "sites": [["Pu", "2c", "1/3", "2/3", 0.25], ["Cl", "6h", 0.375, 0.083, 0.25]]}}, "notes_on_the_results": {"notes": ["Opposed spins lay about as low or lower in the rougher runs, and that order may not have been relaxed in the structure by which parallel spins then gained, so the kind of order isn't decided.", "Through its 9 Cl, Pu shares faces with 2 Pu, and edges with 6 Pu.", "The formation energy is relative to distorted δ-Pu (not its usual form, antiferromagnetic in r²SCAN, unlike the real metal) and Cl₂ molecules.", "Another structure of this formula, one built by analogy with a form of PuBr₃, in space group Cmcm, lies 22 meV per atom above the crystal.", "The relaxed crystal is itself among the listed phases, one from the Materials Project, and the Materials Project or the COD lists a sample in its space group.", "A distortion to a lower symmetry strains the crystal by up to 0.7% and shifts atoms by up to 0.04 Å, which is averaged out in the structure that is given. Before that averaging, Pu has 9 Cl at 2.89 to 2.93 Å.", "The band gap is indirect, from a point near k = (0.37, 0.25, 0) to L. Both edges of the gap belong to the majority spin. The least direct gap within one spin lies at M. r²SCAN puts the filled 5f levels of plutonium too high and the empty ones too low, so the real gap may be much wider than r²SCAN's, as it was by 1.5 to 2 eV in our tests of three dioxides. Here k is in the reciprocal axes of the conventional cell."]}, "run_times": {"relaxation_and_ground_state": ["r²SCAN single point, 14 runs (8 atoms, spin-polarised): from 17 s to 77 s (both of those: 112 k-points, light settings) on 4 vCPUs, summing to 10 min.", "r²SCAN single point, 12 runs (spin-polarised): from 12 s (16 atoms, 100 k-points, light settings) to 1.9 min (16 atoms, 144 k-points, light settings) on 16 vCPUs, summing to 8.3 min.", "r²SCAN single point (16 atoms, 100 k-points, spin-polarised): 11 s on one H100 GPU.", "r²SCAN relaxation, 2 runs (spin-polarised): 9 s (8 atoms, 225 k-points, 4 steps) and 48 s (16 atoms, 48 k-points, 5 steps) on one H100 GPU.", "r²SCAN relaxation (8 atoms, 96 k-points, spin-polarised, 9 steps): 91 s on 16 vCPUs (Intel Xeon).", "r²SCAN relaxation, with its SCF unconverged (16 atoms, 48 k-points, spin-polarised): 86 s on 16 vCPUs (Intel Xeon).", "r²SCAN single point with band energies, 2 runs (8 atoms, 180 k-points, spin-polarised): 27 s (bands at 186 k-points) and 29 s (bands at 43 k-points) on 16 vCPUs (AMD EPYC).", "r²SCAN single point with band energies (8 atoms, 60 k-points, bands at 17 k-points, spin-polarised): 33 s on 4 vCPUs (AMD EPYC).", "r²SCAN+SOC single point with band energies, 2 runs (8 atoms, 60 k-points): 73 s (bands at 17 k-points) and 3.3 min (with a search for the band edges over many further k-points) on 16 vCPUs (AMD EPYC).", "Together these used 5.2 vCPU-hours and 68 s of an H100."]}}